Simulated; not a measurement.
{"material": "amorphous In₄₄Ga₂₈Zn₂₈ oxide", "nominal_atomic_percent": {"Ga": 11.86, "In": 18.64, "O": 57.63, "Zn": 11.86}, "how_its_cells_were_made": "The learned potential PET-MAD-S 1.6 cooled 6 melts of about 98 atoms (starting temperature 3100 to 3800 K) at 71 to 210 K/ps, with its pressure corrected to DFT's, to 45% of their starting temperature, and then to 300 K in a few ps. VASP, in r²SCAN+rVV10 without spin, then relaxed each glass's atoms and volume at 0 K. Springs kept the hot anions from pairing. So fast a quench leaves more disorder than a real glass has, and the composition may really crystallise or unmix.", "cell": "Number 1 of 6. One cell's values scatter about the glass's.", "atoms_in_the_cell": {"Ga": 12, "In": 18, "O": 57, "Zn": 12}, "structure": {"method": "A learned potential's quench, last relaxed in r²SCAN+rVV10 by our DFT code.", "cubic_cell_side_angstrom": 10.716, "positions_angstrom": {"Ga": [[1.6, 4.39, 0.76], [6.41, 4.75, 0.56], [2.77, 1.36, 10.33], [7.52, 6.75, 3.54], [1.83, 1.28, 3.42], [1.73, 1.22, 6.89], [4.99, 3.89, 6.42], [9.47, 8.55, 4.57], [9.04, 8.04, 8.85], [9.46, 8.03, 1.08], [4.3, 1.31, 4.82], [0.94, 10.61, 1.04]], "In": [[0.08, 5.71, 3.07], [9.78, 0.7, 4.47], [6.76, 3.56, 3.3], [7.73, 3.19, 8.62], [10.12, 5.35, 9.0], [0.95, 8.74, 8.01], [6.46, 9.34, 5.94], [4.01, 9.72, 2.69], [2.01, 7.54, 0.3], [6.25, 6.82, 8.33], [4.06, 6.44, 2.67], [6.06, 1.39, 0.31], [3.88, 9.35, 8.34], [3.89, 6.61, 5.91], [6.05, 8.21, 0.7], [1.82, 8.93, 5.01], [7.12, 0.28, 2.92], [9.3, 2.77, 1.13]], "O": [[3.12, 2.57, 3.74], [5.82, 5.54, 6.62], [0.86, 1.8, 5.14], [0.26, 0.72, 2.71], [2.76, 2.97, 0.63], [0.44, 4.53, 7.4], [10.49, 1.18, 0.19], [6.01, 2.78, 7.48], [1.46, 5.25, 9.88], [9.74, 6.99, 10.25], [1.88, 10.47, 10.09], [2.02, 7.41, 6.44], [0.58, 4.66, 4.78], [10.63, 1.44, 7.44], [8.04, 5.44, 8.22], [5.53, 10.6, 4.37], [3.84, 5.27, 4.35], [4.48, 0.94, 9.78], [0.48, 8.76, 1.21], [7.81, 0.91, 9.04], [9.53, 3.44, 9.77], [3.48, 1.81, 6.42], [8.53, 3.25, 6.57], [10.26, 7.19, 7.64], [6.23, 6.33, 10.38], [10.59, 9.71, 5.55], [7.56, 8.45, 7.89], [7.8, 7.85, 5.05], [0.13, 4.0, 1.8], [3.3, 4.56, 6.78], [2.1, 2.25, 8.71], [2.52, 7.92, 9.1], [0.2, 7.4, 4.36], [9.95, 9.67, 8.87], [8.81, 9.78, 3.33], [4.97, 8.02, 6.92], [8.14, 1.95, 3.89], [6.09, 7.31, 2.63], [6.31, 3.31, 10.17], [9.08, 6.89, 2.47], [5.64, 2.0, 2.3], [5.58, 2.81, 4.96], [8.03, 0.16, 6.0], [5.49, 8.77, 9.51], [3.51, 8.08, 4.03], [5.1, 4.71, 1.9], [7.85, 4.24, 1.62], [1.95, 5.96, 1.82], [2.23, 10.13, 7.12], [8.12, 8.95, 0.25], [7.69, 5.13, 4.36], [3.82, 8.03, 1.26], [2.68, 0.46, 1.76], [2.85, 10.69, 4.34], [5.4, 10.55, 7.35], [5.74, 10.14, 1.53], [7.98, 1.13, 1.13]], "Zn": [[8.93, 0.01, 10.48], [2.42, 4.04, 4.89], [6.7, 10.08, 8.77], [0.16, 2.05, 9.23], [4.03, 3.06, 2.08], [0.54, 6.15, 6.17], [4.66, 1.53, 7.97], [2.17, 4.21, 8.31], [10.43, 3.23, 6.13], [9.17, 0.18, 7.54], [7.24, 1.95, 5.85], [7.8, 5.12, 6.28]]}}, "density": {"method": "The volume that VASP's r²SCAN+rVV10 gave after the learned potential's quench.", "known_error": "It was 4% from the measured density (root mean square) in 45 oxide glasses and dense films.", "g_per_cm3": 6.21}, "thermal_conductivity": {"method": "Calculated by the harmonic theory of Allen and Feldman, in r²SCAN+rVV10 without spin, by our plane-wave PAW DFT code. That relaxed the cell's atoms again at its volume, to 0.003 eV/Å, and found its force constants by perturbation theory, at 500 eV and Γ. They were interpolated to 4×4×4 wavevectors, with the long-ranged forces of the Born charges. A mode's diffusivity sums its couplings to the others by the heat flux, and we gave that sum's delta function a Gaussian's standard deviation of 1 meV, which is four spacings of the lower half of the modes. The modes have Bose–Einstein statistics, and the structure is frozen at every temperature. Anharmonicity, the long free paths of sound waves, any electrons' heat and a film's interfaces are left out.", "known_error": "It usually reads low, and it failed its check on films. For about 55 bulk oxide glasses at room temperature, it gave a median 0.8 of the measured value, and 0.65 to 1.1 for eight in ten. About a quarter of those were measured as diffusivities, which we multiplied by our own heat capacities. For 19 oxide and nitride films the median was 0.8 too, but that range was 0.5 to 1.6, and it predicted the changes between one laboratory's films no better than assuming none. In–Zn and In–Ga–Zn oxides read 0.45 to 0.75, and no oxide of Hf or Zr could be checked. Other temperatures are nearly unchecked, and the cold values can be much lower still, as Si₃N₄'s was at 100 K.", "at_300_k_w_per_m_k": 0.816, "along_x_y_and_z_at_300_k_w_per_m_k": [0.822, 0.805, 0.822], "by_temperature_w_per_m_k": {"100 K": 0.458, "150 K": 0.603, "200 K": 0.702, "250 K": 0.77, "300 K": 0.816, "400 K": 0.872, "500 K": 0.902, "600 K": 0.92}}, "dielectric_response": {"method": "Perturbation theory in r²SCAN+rVV10 by our DFT code, on a shifted 2×2×2 mesh, with the ions' part from the harmonic modes at Γ. One soft mode can dominate that part in a cell.", "known_error": "These weren't themselves checked against measurements. In 356 oxide cells both constants were a median 2% above those of a method in VASP, whose static constant erred by about 25% against measured oxides. That one was 1.6 to 1.8 times too high for five of nine films with much La or Zr, and only 0.4 to 0.6 of the four highest measured constants, those of Nb₂O₅, SrTa₂O₆, LaLuO₃ and a bismuth borate.", "electronic_dielectric_constant": 4.24, "static_dielectric_constant": 14.3, "mean_born_charges_e": {"Ga": 2.92, "In": 3.27, "O": -2.09, "Zn": 2.11}}, "notes_on_the_results": {"remarks": ["1 of the 6 melts showed Bragg peaks at first, and ended amorphous only when cooled again, faster."]}, "run_times": ["r²SCAN+rVV10 relaxation, perturbation theory with a field and Allen–Feldman sums in our DFT code (99 atoms): 661 s on 16 vCPUs (AMD EPYC)."]}